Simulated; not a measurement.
{"formula": "Si", "space_group": "Fd-3m", "property": "phonon-limited carrier mobility", "of": {"carriers": "holes"}, "method": {"name": "Iterated Boltzmann equation with all phonons and electron–phonon matrix elements in PBEsol at the structure given, dipoles and quadrupoles included, on bands that our own script fitted to HSE06's, with spin–orbit coupling in the bands but not in the permittivities", "program": "ABINIT 10.8.3, and our DFT code for HSE06's bands", "known_error": "It leaves out defects, dopants and two-phonon scattering, and in our tests on ten mobilities it gave 0.7 to 3.2 times the measured value, and typically 1.7 times."}, "values": {"drift_mobility_300K_cm2_per_V_s": 600, "weighted_mobility_300K_cm2_per_V_s": 480, "diffusion_coefficient_300K_cm2_per_s": 16, "momentum_relaxation_time_300K_fs": 130, "acoustic_branches_share_of_resistance_to_nearest_5_percent": 50, "conductivity_mass_300K_in_electron_masses": 0.38, "density_of_states_mass_of_all_valleys_300K_in_electron_masses": 0.86, "effective_density_of_states_300K_1e19_per_cm3": 2.0, "modelled_seebeck_coefficient_at_1e18_per_cm3_300K_microvolt_per_K": 430, "modelled_highest_power_factor_300K_microwatt_per_cm_K2": 56, "electronic_permittivity": 11.6, "static_permittivity": 11.6}, "structure": {"origin_choice": 2, "cell": {"a": 5.444}, "sites": [["Si", "8a", 0.125, 0.125, 0.125]], "relaxed_in": "r²SCAN", "starting_structure": "a measured one from the Crystallography Open Database"}, "measured": ["The measured hole mass is 0.49 mₑ, for heavy holes (quoted by the Ioffe Institute's archive of semiconductors).", "The measured static permittivity is 11.68 (quoted by Defrance et al., arXiv:2403.03534, 2024).", "A static permittivity can change greatly with temperature where a phonon is soft."], "ground_state": {"method": "r²SCAN", "program": "our DFT code", "energy_above_hull_meV_per_atom": 0, "magnetic_order": "none"}, "notes_on_the_results": {"notes": ["The holes lie in one valley at Γ. The band nearest the gap holds 86% of the holes, and the next bands hold the rest.", "The permittivities are PBEsol's, with its gap widened by 0.67 eV, as much as HSE06 widens it between PBEsol's edges. The atoms' motion adds next to nothing to the permittivity, so the optical phonons set up almost no electric field.", "The Seebeck coefficient and the power factor are from a model with these carriers alone, in which the conductivity is a power of the energy, fitted to the Boltzmann equation's solution. The power factor is the highest within the doping that the model covers, at about 2 × 10¹⁹ per cm³. The model leaves out scattering by dopants, screening by their carriers, and phonon drag. In our tests on 19 samples of seven crystals, within the doping that it covers, it gave 0.3 to 1.4 times the measured Seebeck coefficients, and typically 0.8 times. It gave 1.2 to 6 times four measured power factors. With a third as many wavevectors the power factor is 24% higher. On that mesh the mobility changes the other way, so the difference comes from the model's fitted exponent or the density-of-states mass.", "With PBEsol's own bands (conductivity mass 0.38 mₑ) and electronic permittivity (13.4), the mobility would be about the same. With a third as many wavevectors for the carriers, the mobility is 10% lower, so a finer mesh would probably raise it further.", "The remaining notes are on the crystal's structure and ground state.", "At its size, the gap in r²SCAN is typically 20 to 40% too narrow, by our tests, and can be under half the real one."]}, "run_times": {"this_property": ["ABINIT, PBEsol search for band valleys with its ground state (2 atoms, bands with spin–orbit coupling): 37 s on 32 vCPUs (AMD EPYC).", "ABINIT, PBEsol DFPT electron–phonon coupling with its ground state and iterative Boltzmann mobilities (2 atoms, 4×4×4 q-mesh, k-meshes up to 66×66×66 near the band edge, bands with spin–orbit coupling): 9.5 min on 32 vCPUs (AMD EPYC)."]}}